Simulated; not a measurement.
{"material": "amorphous Ti₀.₇Sm₀.₃O₁.₈₅ on 4H-SiC", "family": "amorphous insulators on GaN and silicon carbide", "design": {"channel": "4H-SiC", "host": "Ti", "guest": "Sm", "share": 0.3, "nitrogen": 0}, "what": "one periodic stack of amorphous Ti₀.₇Sm₀.₃O₁.₈₅ and 4H-SiC(0001), with two interfaces", "formula": "Sm10Ti23C120H24O73Si120", "method": "Quenched from the melt with the learned potential PET-MAD, and partly relaxed in r²SCAN (our DFT code) with the channel's inner planes held. The barriers use this stack's line-up, HSE06 edges for the channel, and dielectric-dependent PBE0 edges for the vibrating glass. The channel is two mirrored halves, whose backs are capped with hydrogen and face each other across a gap.", "check_against_measurements": {"summary": "Barriers for holes were compared with 18 photoemission values from three groups, mostly of simple oxides on GaN. A change of insulator within one group's values was 0.63 eV off, against 1.03 eV for predicting no change, but among the metal oxides alone it was hardly better than predicting no change. Barriers for electrons failed the same check (1.6 eV off, no better than no change), and oxynitrides, the interface's own dipole and the other properties are unchecked.", "properties": {"barrier for holes": {"bar": "missed, with an error in a change of 0.63 eV, where 0.5 was allowed and predicting no change gives 1.03", "least_change_taken_as_resolved": "0.65 eV"}}, "failed": {"barrier for electrons": "an error in a change of 1.63 eV, against a bar of 0.50 and 1.60 for predicting no change"}}, "known_limit": "Against 12 measured cases on GaN and SiC, ten of this method's conduction edges were within about 0.8 eV, as often high as low. MgO's was about 3 eV too low, and that of an oxide of Al and Ti 1.5 eV too high. So a change in the barrier for electrons between insulators was no better than predicting none. Where our DFT code holds a lanthanide's 4f shell in the core, it uses pslibrary's PAW files with an added f projector. That projector was set by agreement with VASP, so a repeat in VASP isn't wholly independent.", "caveats": ["The learned potential treated Sm as Y. DFT has Sm with its 4f shell in the core, so the edges leave out any 4f levels.", "By our own rule, a cell is partly crystallised if its cations' strongest Bragg peak is over half a perfect crystal's. Glassy ones have 0.15 to 0.4 of it, and some lie between.", "The hybrid's gaps of these glasses can miss those of real films by about 2 eV either way. Silica's is 9.9 eV against a measured 8.9 (Afanas'ev and Stesmans, 2000), and MgO's barriers on GaN are 2.3 eV for holes and 0.1 for electrons, against a measured 1.2 and 2.8 (Supardan and colleagues, 2019)."], "quench_ps": 13.8, "partly_crystallised": false, "strongest_bragg_peak_of_the_cations": 0.277, "barriers_ev": {"electrons": 0.072, "holes": 1.593}, "r2scan_gap_at_one_k_point_ev": 1.499, "largest_force_left_ev_angstrom": 0.115, "structure_from_learned_potential": {"lattice_angstrom": [[9.228, 5.328, 0.0], [-9.228, 5.328, 0.0], [0.0, 0.0, 43.831]], "sites_fractional": [["Si", 0.9948, 0.4985, 0.6261], ["Si", 0.1643, 0.8323, 0.6268], ["Si", 0.9953, 0.9973, 0.6267], ["Si", 0.164, 0.3288, 0.6263], ["Si", 0.3299, 0.6669, 0.6238], ["Si", 0.3276, 0.1621, 0.6262], ["Si", 0.4962, 0.4991, 0.6259], ["Si", 0.6616, 0.8307, 0.6256], ["Si", 0.4971, 0.001, 0.6254], ["Si", 0.6645, 0.3322, 0.624], ["Si", 0.831, 0.6657, 0.6256], ["Si", 0.8296, 0.1645, 0.6265], ["C", 0.1623, 0.6658, 0.6114], ["C", 0.3294, 0.9979, 0.6111], ["C", 0.1624, 0.1627, 0.6114], ["C", 0.3296, 0.4982, 0.6111], ["C", 0.4971, 0.8339, 0.6108], ["C", 0.4946, 0.3308, 0.6119], ["C", 0.6639, 0.6644, 0.6113], ["C", 0.8304, 0.9974, 0.6115], ["C", 0.664, 0.1653, 0.6108], ["C", 0.8311, 0.5001, 0.6104], ["C", 0.9982, 0.8327, 0.6119], ["C", 0.9983, 0.3327, 0.6122], ["Si", 0.1656, 0.6667, 0.568], ["Si", 0.3324, 0.9996, 0.5681], ["Si", 0.1656, 0.1656, 0.5682], ["Si", 0.3325, 0.4994, 0.5679], ["Si", 0.4998, 0.8339, 0.5678], ["Si", 0.4986, 0.3328, 0.5682], ["Si", 0.6663, 0.6662, 0.5681], ["Si", 0.8331, 0.9995, 0.5683], ["Si", 0.6663, 0.1661, 0.5679], ["Si", 0.8332, 0.5003, 0.5677], ["Si", 0.9998, 0.8335, 0.5683], ["Si", 0.9998, 0.3333, 0.5685], ["C", 0.1667, 0.5, 0.5535], ["C", 0.3333, 0.8333, 0.5535], ["C", 0.1667, 1.0, 0.5535], ["C", 0.3333, 0.3333, 0.5535], ["C", 0.5, 0.6667, 0.5535], ["C", 0.5, 0.1667, 0.5535], ["C", 0.6667, 0.5, 0.5535], ["C", 0.8333, 0.8333, 0.5535], ["C", 0.6667, 1.0, 0.5535], ["C", 0.8333, 0.3333, 0.5535], ["C", 0.0, 0.6667, 0.5535], ["C", 0.0, 0.1667, 0.5535], ["Si", 0.1667, 0.5, 0.5103], ["Si", 0.3333, 0.8333, 0.5103], ["Si", 0.1667, 1.0, 0.5103], ["Si", 0.3333, 0.3333, 0.5103], ["Si", 0.5, 0.6667, 0.5103], ["Si", 0.5, 0.1667, 0.5103], ["Si", 0.6667, 0.5, 0.5103], ["Si", 0.8333, 0.8333, 0.5103], ["Si", 0.6667, 1.0, 0.5103], ["Si", 0.8333, 0.3333, 0.5103], ["Si", 0.0, 0.6667, 0.5103], ["Si", 0.0, 0.1667, 0.5103], ["C", 0.1667, 0.6667, 0.4959], ["C", 0.3333, 0.0, 0.4959], ["C", 0.1667, 0.1667, 0.4959], ["C", 0.3333, 0.5, 0.4959], ["C", 0.5, 0.8333, 0.4959], ["C", 0.5, 0.3333, 0.4959], ["C", 0.6667, 0.6667, 0.4959], ["C", 0.8333, 0.0, 0.4959], ["C", 0.6667, 0.1667, 0.4959], ["C", 0.8333, 0.5, 0.4959], ["C", 0.0, 0.8333, 0.4959], ["C", 0.0, 0.3333, 0.4959], ["Si", 0.1667, 0.6667, 0.4529], ["Si", 0.3333, 0.0, 0.4529], ["Si", 0.1667, 0.1667, 0.4529], ["Si", 0.3333, 0.5, 0.4529], ["Si", 0.5, 0.8333, 0.4529], ["Si", 0.5, 0.3333, 0.4529], ["Si", 0.6667, 0.6667, 0.4529], ["Si", 0.8333, 0.0, 0.4529], ["Si", 0.6667, 0.1667, 0.4529], ["Si", 0.8333, 0.5, 0.4529], ["Si", 0.0, 0.8333, 0.4529], ["Si", 0.0, 0.3333, 0.4529], ["C", 1.0, 0.5, 0.4386], ["C", 0.1667, 0.8333, 0.4386], ["C", 0.0, 0.0, 0.4386], ["C", 0.1667, 0.3333, 0.4386], ["C", 0.3333, 0.6667, 0.4386], ["C", 0.3333, 0.1667, 0.4386], ["C", 0.5, 0.5, 0.4386], ["C", 0.6667, 0.8333, 0.4386], ["C", 0.5, 1.0, 0.4386], ["C", 0.6667, 0.3333, 0.4386], ["C", 0.8333, 0.6667, 0.4386], ["C", 0.8333, 0.1667, 0.4386], ["Si", 1.0, 0.5, 0.3954], ["Si", 0.1667, 0.8333, 0.3954], ["Si", 0.0, 0.0, 0.3954], ["Si", 0.1667, 0.3333, 0.3954], ["Si", 0.3333, 0.6667, 0.3954], ["Si", 0.3333, 0.1667, 0.3954], ["Si", 0.5, 0.5, 0.3954], ["Si", 0.6667, 0.8333, 0.3954], ["Si", 0.5, 1.0, 0.3954], ["Si", 0.6667, 0.3333, 0.3954], ["Si", 0.8333, 0.6667, 0.3954], ["Si", 0.8333, 0.1667, 0.3954], ["C", 0.1667, 0.6667, 0.3811], ["C", 0.3333, 0.0, 0.3811], ["C", 0.1667, 0.1667, 0.3811], ["C", 0.3333, 0.5, 0.3811], ["C", 0.5, 0.8333, 0.3811], ["C", 0.5, 0.3333, 0.3811], ["C", 0.6667, 0.6667, 0.3811], ["C", 0.8333, 0.0, 0.3811], ["C", 0.6667, 0.1667, 0.3811], ["C", 0.8333, 0.5, 0.3811], ["C", 0.0, 0.8333, 0.3811], ["C", 0.0, 0.3333, 0.3811], ["H", 0.1667, 0.6667, 0.3566], ["H", 0.3333, 0.0, 0.3566], ["H", 0.1667, 0.1667, 0.3566], ["H", 0.3333, 0.5, 0.3566], ["H", 0.5, 0.8333, 0.3566], ["H", 0.5, 0.3333, 0.3566], ["H", 0.6667, 0.6667, 0.3566], ["H", 0.8333, 0.0, 0.3566], ["H", 0.6667, 0.1667, 0.3566], ["H", 0.8333, 0.5, 0.3566], ["H", 0.0, 0.8333, 0.3566], ["H", 0.0, 0.3333, 0.3566], ["Si", 0.001, 0.5015, 0.0005], ["Si", 0.1643, 0.8356, 0.0005], ["Si", 0.9969, 0.9995, 0.9983], ["Si", 0.1686, 0.3361, 0.9997], ["Si", 0.3326, 0.6659, 0.0001], ["Si", 0.334, 0.1731, 0.0015], ["Si", 0.5029, 0.506, 0.0011], ["Si", 0.6687, 0.8394, 0.9985], ["Si", 0.502, 0.0016, 0.0022], ["Si", 0.67, 0.3383, 0.0011], ["Si", 0.8335, 0.6676, 0.0002], ["Si", 0.8354, 0.1718, 0.9997], ["C", 0.1671, 0.6698, 0.0139], ["C", 0.3331, 0.0033, 0.0144], ["C", 0.1648, 0.1674, 0.0137], ["C", 0.3343, 0.5012, 0.015], ["C", 0.5001, 0.8335, 0.0143], ["C", 0.5019, 0.3375, 0.0147], ["C", 0.669, 0.6725, 0.0143], ["C", 0.8337, 0.0038, 0.0137], ["C", 0.6679, 0.1699, 0.0147], ["C", 0.8358, 0.5028, 0.0152], ["C", 0.9993, 0.8349, 0.0143], ["C", 0.0026, 0.3361, 0.0145], ["Si", 0.1665, 0.6671, 0.0573], ["Si", 0.3329, 0.0004, 0.0577], ["Si", 0.1658, 0.1666, 0.0572], ["Si", 0.3334, 0.5001, 0.0576], ["Si", 0.5003, 0.8329, 0.0574], ["Si", 0.5003, 0.3341, 0.0578], ["Si", 0.6672, 0.6682, 0.0573], ["Si", 0.8334, 0.0005, 0.0569], ["Si", 0.6673, 0.1673, 0.0577], ["Si", 0.834, 0.5006, 0.0578], ["Si", 0.9997, 0.8336, 0.0573], ["Si", 0.0005, 0.3336, 0.0574], ["C", 0.1667, 0.5, 0.0717], ["C", 0.3333, 0.8333, 0.0717], ["C", 0.1667, 1.0, 0.0717], ["C", 0.3333, 0.3333, 0.0717], ["C", 0.5, 0.6667, 0.0717], ["C", 0.5, 0.1667, 0.0717], ["C", 0.6667, 0.5, 0.0717], ["C", 0.8333, 0.8333, 0.0717], ["C", 0.6667, 1.0, 0.0717], ["C", 0.8333, 0.3333, 0.0717], ["C", 0.0, 0.6667, 0.0717], ["C", 0.0, 0.1667, 0.0717], ["Si", 0.1667, 0.5, 0.1149], ["Si", 0.3333, 0.8333, 0.1149], ["Si", 0.1667, 1.0, 0.1149], ["Si", 0.3333, 0.3333, 0.1149], ["Si", 0.5, 0.6667, 0.1149], ["Si", 0.5, 0.1667, 0.1149], ["Si", 0.6667, 0.5, 0.1149], ["Si", 0.8333, 0.8333, 0.1149], ["Si", 0.6667, 1.0, 0.1149], ["Si", 0.8333, 0.3333, 0.1149], ["Si", 0.0, 0.6667, 0.1149], ["Si", 0.0, 0.1667, 0.1149], ["C", 0.1667, 0.6667, 0.1293], ["C", 0.3333, 0.0, 0.1293], ["C", 0.1667, 0.1667, 0.1293], ["C", 0.3333, 0.5, 0.1293], ["C", 0.5, 0.8333, 0.1293], ["C", 0.5, 0.3333, 0.1293], ["C", 0.6667, 0.6667, 0.1293], ["C", 0.8333, 0.0, 0.1293], ["C", 0.6667, 0.1667, 0.1293], ["C", 0.8333, 0.5, 0.1293], ["C", 0.0, 0.8333, 0.1293], ["C", 0.0, 0.3333, 0.1293], ["Si", 0.1667, 0.6667, 0.1723], ["Si", 0.3333, 0.0, 0.1723], ["Si", 0.1667, 0.1667, 0.1723], ["Si", 0.3333, 0.5, 0.1723], ["Si", 0.5, 0.8333, 0.1723], ["Si", 0.5, 0.3333, 0.1723], ["Si", 0.6667, 0.6667, 0.1723], ["Si", 0.8333, 0.0, 0.1723], ["Si", 0.6667, 0.1667, 0.1723], ["Si", 0.8333, 0.5, 0.1723], ["Si", 0.0, 0.8333, 0.1723], ["Si", 0.0, 0.3333, 0.1723], ["C", 1.0, 0.5, 0.1866], ["C", 0.1667, 0.8333, 0.1866], ["C", 0.0, 0.0, 0.1866], ["C", 0.1667, 0.3333, 0.1866], ["C", 0.3333, 0.6667, 0.1866], ["C", 0.3333, 0.1667, 0.1866], ["C", 0.5, 0.5, 0.1866], ["C", 0.6667, 0.8333, 0.1866], ["C", 0.5, 1.0, 0.1866], ["C", 0.6667, 0.3333, 0.1866], ["C", 0.8333, 0.6667, 0.1866], ["C", 0.8333, 0.1667, 0.1866], ["Si", 1.0, 0.5, 0.2298], ["Si", 0.1667, 0.8333, 0.2298], ["Si", 0.0, 0.0, 0.2298], ["Si", 0.1667, 0.3333, 0.2298], ["Si", 0.3333, 0.6667, 0.2298], ["Si", 0.3333, 0.1667, 0.2298], ["Si", 0.5, 0.5, 0.2298], ["Si", 0.6667, 0.8333, 0.2298], ["Si", 0.5, 1.0, 0.2298], ["Si", 0.6667, 0.3333, 0.2298], ["Si", 0.8333, 0.6667, 0.2298], ["Si", 0.8333, 0.1667, 0.2298], ["C", 0.1667, 0.6667, 0.2442], ["C", 0.3333, 0.0, 0.2442], ["C", 0.1667, 0.1667, 0.2442], ["C", 0.3333, 0.5, 0.2442], ["C", 0.5, 0.8333, 0.2442], ["C", 0.5, 0.3333, 0.2442], ["C", 0.6667, 0.6667, 0.2442], ["C", 0.8333, 0.0, 0.2442], ["C", 0.6667, 0.1667, 0.2442], ["C", 0.8333, 0.5, 0.2442], ["C", 0.0, 0.8333, 0.2442], ["C", 0.0, 0.3333, 0.2442], ["H", 0.1667, 0.6667, 0.2686], ["H", 0.3333, 0.0, 0.2686], ["H", 0.1667, 0.1667, 0.2686], ["H", 0.3333, 0.5, 0.2686], ["H", 0.5, 0.8333, 0.2686], ["H", 0.5, 0.3333, 0.2686], ["H", 0.6667, 0.6667, 0.2686], ["H", 0.8333, 0.0, 0.2686], ["H", 0.6667, 0.1667, 0.2686], ["H", 0.8333, 0.5, 0.2686], ["H", 0.0, 0.8333, 0.2686], ["H", 0.0, 0.3333, 0.2686], ["O", 0.9935, 0.9923, 0.6653], ["O", 0.1007, 0.8536, 0.885], ["O", 0.9881, 0.3573, 0.9152], ["Ti", 0.6065, 0.3064, 0.8028], ["O", 0.7517, 0.9608, 0.8245], ["O", 0.0699, 0.5075, 0.7461], ["Sm", 0.8299, 0.2001, 0.8239], ["O", 0.0019, 0.2248, 0.8547], ["O", 0.7654, 0.3757, 0.8277], ["Ti", 0.6652, 0.5028, 0.9353], ["Ti", 0.5511, 0.1129, 0.883], ["Ti", 0.8766, 0.3846, 0.7521], ["O", 0.1508, 0.9802, 0.7111], ["O", 0.2752, 0.4167, 0.7955], ["Ti", 0.2502, 0.8064, 0.8841], ["O", 0.2447, 0.1988, 0.8447], ["O", 0.3098, 0.288, 0.723], ["O", 0.1712, 0.3098, 0.6634], ["O", 0.6993, 0.0827, 0.8668], ["Ti", 0.9728, 0.8161, 0.6945], ["O", 0.4402, 0.14, 0.7217], ["O", 0.3349, 0.8507, 0.7143], ["O", 0.6855, 0.3584, 0.964], ["O", 0.3009, 0.4755, 0.9144], ["O", 0.9166, 0.9846, 0.8972], ["O", 0.1894, 0.1798, 0.9059], ["Ti", 0.3979, 0.925, 0.8124], ["O", 0.8798, 0.6838, 0.8372], ["Ti", 0.8276, 0.3457, 0.9339], ["O", 0.6399, 0.7103, 0.8467], ["O", 0.6978, 0.3746, 0.7661], ["O", 0.305, 0.5416, 0.7136], ["O", 0.7049, 0.6636, 0.9132], ["O", 0.4874, 0.5073, 0.6634], ["O", 0.5574, 0.7772, 0.7691], ["O", 0.5522, 0.2591, 0.8682], ["Ti", 0.3433, 0.0099, 0.9483], ["O", 0.5776, 0.8464, 0.8966], ["Sm", 0.5006, 0.6765, 0.9292], ["Sm", 0.4876, 0.6031, 0.8034], ["O", 0.2155, 0.6703, 0.9122], ["O", 0.6751, 0.3442, 0.6609], ["O", 0.9861, 0.5065, 0.6635], ["O", 0.4923, 0.9989, 0.9647], ["O", 0.1709, 0.8544, 0.9623], ["O", 0.3251, 0.6493, 0.9633], ["O", 0.7963, 0.4747, 0.9109], ["Ti", 0.4986, 0.8743, 0.7402], ["O", 0.1796, 0.3431, 0.9624], ["O", 0.8275, 0.3515, 0.7126], ["Ti", 0.801, 0.4739, 0.6876], ["O", 0.4837, 0.0086, 0.6629], ["O", 0.5115, 0.5104, 0.9638], ["O", 0.1664, 0.7146, 0.8494], ["Ti", 0.3504, 0.007, 0.6893], ["O", 0.329, 0.6686, 0.6617], ["Sm", 0.1512, 0.3436, 0.7503], ["Ti", 0.1654, 0.1762, 0.6918], ["O", 0.8402, 0.6669, 0.6635], ["O", 0.9095, 0.264, 0.7753], ["O", 0.3681, 0.0017, 0.9093], ["Ti", 0.8104, 0.8238, 0.8231], ["O", 0.3854, 0.9026, 0.7715], ["O", 0.3138, 0.1449, 0.6641], ["O", 0.5379, 0.5251, 0.7568], ["Ti", 0.0713, 0.1189, 0.8674], ["O", 0.5611, 0.1075, 0.8122], ["O", 0.5723, 0.7647, 0.7152], ["O", 0.536, 0.4235, 0.8207], ["O", 0.6547, 0.0314, 0.7327], ["O", 0.8231, 0.1557, 0.6628], ["Ti", 0.5946, 0.8774, 0.854], ["O", 0.1676, 0.8346, 0.6649], ["O", 0.4269, 0.9322, 0.861], ["O", 0.2208, 0.9276, 0.8115], ["Sm", 0.7725, 0.0325, 0.9215], ["O", 0.829, 0.6595, 0.9632], ["Ti", 0.069, 0.8178, 0.8411], ["Sm", 0.6862, 0.494, 0.8608], ["O", 0.0247, 0.1665, 0.7157], ["O", 0.7687, 0.7494, 0.7853], ["Sm", 0.1555, 0.6281, 0.6997], ["O", 0.6446, 0.4627, 0.7109], ["Ti", 0.4493, 0.6286, 0.6859], ["Ti", 0.5048, 0.3396, 0.7352], ["O", 0.9984, 0.9541, 0.8385], ["O", 0.4492, 0.7807, 0.824], ["Sm", 0.7883, 0.0017, 0.6963], ["O", 0.4965, 0.3811, 0.9151], ["O", 0.966, 0.6606, 0.7122], ["O", 0.1444, 0.1365, 0.7796], ["O", 0.4181, 0.2247, 0.7791], ["Sm", 0.9478, 0.8332, 0.9248], ["Ti", 0.1539, 0.496, 0.9331], ["Ti", 0.2841, 0.253, 0.8055], ["O", 0.8407, 0.8269, 0.7202], ["Sm", 0.2521, 0.0187, 0.7577], ["O", 0.9844, 0.9857, 0.9617], ["Ti", 0.3083, 0.3136, 0.9296], ["Ti", 0.6683, 0.7128, 0.7469], ["O", 0.6454, 0.8206, 0.6624], ["O", 0.3372, 0.1749, 0.963], ["O", 0.8325, 0.1846, 0.9629], ["O", 0.6763, 0.1802, 0.9179], ["O", 0.0027, 0.493, 0.963], ["O", 0.6639, 0.8481, 0.9611]]}, "structure_after_r2scan": {"lattice_angstrom": [[9.228, 5.328, 0.0], [-9.228, 5.328, 0.0], [0.0, 0.0, 43.831]], "sites_fractional": [["Si", 0.9962, 0.4979, 0.625], ["Si", 0.166, 0.8316, 0.626], ["Si", 0.9968, 0.9967, 0.626], ["Si", 0.1656, 0.328, 0.6256], ["Si", 0.3319, 0.6659, 0.6233], ["Si", 0.3295, 0.1617, 0.6253], ["Si", 0.4981, 0.4991, 0.6252], ["Si", 0.6627, 0.8303, 0.6251], ["Si", 0.4982, 0.0005, 0.6244], ["Si", 0.6668, 0.3324, 0.6236], ["Si", 0.8325, 0.665, 0.6249], ["Si", 0.8313, 0.165, 0.6255], ["C", 0.1645, 0.6652, 0.6111], ["C", 0.3307, 0.9975, 0.6105], ["C", 0.1639, 0.1622, 0.6109], ["C", 0.331, 0.4974, 0.6108], ["C", 0.4983, 0.8335, 0.6104], ["C", 0.4967, 0.3309, 0.6118], ["C", 0.6656, 0.6645, 0.611], ["C", 0.8314, 0.9971, 0.6112], ["C", 0.6652, 0.1653, 0.6104], ["C", 0.8322, 0.4998, 0.6098], ["C", 0.9995, 0.832, 0.6115], ["C", 0.0002, 0.3324, 0.6116], ["Si", 0.1661, 0.6665, 0.5678], ["Si", 0.3325, 0.9993, 0.5677], ["Si", 0.1658, 0.1655, 0.5679], ["Si", 0.3326, 0.4991, 0.5678], ["Si", 0.5, 0.8338, 0.5676], ["Si", 0.499, 0.3328, 0.5681], ["Si", 0.6666, 0.6662, 0.5679], ["Si", 0.8332, 0.9993, 0.5682], ["Si", 0.6664, 0.1662, 0.5677], ["Si", 0.8333, 0.5001, 0.5674], ["Si", 0.0001, 0.8333, 0.5681], ["Si", 0.0003, 0.3332, 0.5683], ["C", 0.1667, 0.5, 0.5535], ["C", 0.3333, 0.8333, 0.5535], ["C", 0.1667, 1.0, 0.5535], ["C", 0.3333, 0.3333, 0.5535], ["C", 0.5, 0.6667, 0.5535], ["C", 0.5, 0.1667, 0.5535], ["C", 0.6667, 0.5, 0.5535], ["C", 0.8333, 0.8333, 0.5535], ["C", 0.6667, 1.0, 0.5535], ["C", 0.8333, 0.3333, 0.5535], ["C", 0.0, 0.6667, 0.5535], ["C", 0.0, 0.1667, 0.5535], ["Si", 0.1667, 0.5, 0.5103], ["Si", 0.3333, 0.8333, 0.5103], ["Si", 0.1667, 1.0, 0.5103], ["Si", 0.3333, 0.3333, 0.5103], ["Si", 0.5, 0.6667, 0.5103], ["Si", 0.5, 0.1667, 0.5103], ["Si", 0.6667, 0.5, 0.5103], ["Si", 0.8333, 0.8333, 0.5103], ["Si", 0.6667, 1.0, 0.5103], ["Si", 0.8333, 0.3333, 0.5103], ["Si", 0.0, 0.6667, 0.5103], ["Si", 0.0, 0.1667, 0.5103], ["C", 0.1667, 0.6667, 0.4959], ["C", 0.3333, 0.0, 0.4959], ["C", 0.1667, 0.1667, 0.4959], ["C", 0.3333, 0.5, 0.4959], ["C", 0.5, 0.8333, 0.4959], ["C", 0.5, 0.3333, 0.4959], ["C", 0.6667, 0.6667, 0.4959], ["C", 0.8333, 0.0, 0.4959], ["C", 0.6667, 0.1667, 0.4959], ["C", 0.8333, 0.5, 0.4959], ["C", 0.0, 0.8333, 0.4959], ["C", 0.0, 0.3333, 0.4959], ["Si", 0.1667, 0.6667, 0.4529], ["Si", 0.3333, 0.0, 0.4529], ["Si", 0.1667, 0.1667, 0.4529], ["Si", 0.3333, 0.5, 0.4529], ["Si", 0.5, 0.8333, 0.4529], ["Si", 0.5, 0.3333, 0.4529], ["Si", 0.6667, 0.6667, 0.4529], ["Si", 0.8333, 0.0, 0.4529], ["Si", 0.6667, 0.1667, 0.4529], ["Si", 0.8333, 0.5, 0.4529], ["Si", 0.0, 0.8333, 0.4529], ["Si", 0.0, 0.3333, 0.4529], ["C", 1.0, 0.5, 0.4386], ["C", 0.1667, 0.8333, 0.4386], ["C", 0.0, 0.0, 0.4386], ["C", 0.1667, 0.3333, 0.4386], ["C", 0.3333, 0.6667, 0.4386], ["C", 0.3333, 0.1667, 0.4386], ["C", 0.5, 0.5, 0.4386], ["C", 0.6667, 0.8333, 0.4386], ["C", 0.5, 1.0, 0.4386], ["C", 0.6667, 0.3333, 0.4386], ["C", 0.8333, 0.6667, 0.4386], ["C", 0.8333, 0.1667, 0.4386], ["Si", 1.0, 0.5, 0.3954], ["Si", 0.1667, 0.8333, 0.3954], ["Si", 0.0, 0.0, 0.3954], ["Si", 0.1667, 0.3333, 0.3954], ["Si", 0.3333, 0.6667, 0.3954], ["Si", 0.3333, 0.1667, 0.3954], ["Si", 0.5, 0.5, 0.3954], ["Si", 0.6667, 0.8333, 0.3954], ["Si", 0.5, 1.0, 0.3954], ["Si", 0.6667, 0.3333, 0.3954], ["Si", 0.8333, 0.6667, 0.3954], ["Si", 0.8333, 0.1667, 0.3954], ["C", 0.1667, 0.6667, 0.3811], ["C", 0.3333, 0.0, 0.3811], ["C", 0.1667, 0.1667, 0.3811], ["C", 0.3333, 0.5, 0.3811], ["C", 0.5, 0.8333, 0.3811], ["C", 0.5, 0.3333, 0.3811], ["C", 0.6667, 0.6667, 0.3811], ["C", 0.8333, 0.0, 0.3811], ["C", 0.6667, 0.1667, 0.3811], ["C", 0.8333, 0.5, 0.3811], ["C", 0.0, 0.8333, 0.3811], ["C", 0.0, 0.3333, 0.3811], ["H", 0.1667, 0.6667, 0.3566], ["H", 0.3333, 0.0, 0.3566], ["H", 0.1667, 0.1667, 0.3566], ["H", 0.3333, 0.5, 0.3566], ["H", 0.5, 0.8333, 0.3566], ["H", 0.5, 0.3333, 0.3566], ["H", 0.6667, 0.6667, 0.3566], ["H", 0.8333, 0.0, 0.3566], ["H", 0.6667, 0.1667, 0.3566], ["H", 0.8333, 0.5, 0.3566], ["H", 0.0, 0.8333, 0.3566], ["H", 0.0, 0.3333, 0.3566], ["Si", 0.0017, 0.5006, 0.0004], ["Si", 0.1643, 0.8341, 0.0003], ["Si", 0.9955, 0.9989, 0.9977], ["Si", 0.1689, 0.3348, 0.9997], ["Si", 0.3323, 0.6641, 0.0002], ["Si", 0.3349, 0.1719, 0.0014], ["Si", 0.5026, 0.5033, 0.0009], ["Si", 0.6684, 0.8374, 0.9989], ["Si", 0.5033, 0.0001, 0.0023], ["Si", 0.6699, 0.3363, 0.0012], ["Si", 0.8328, 0.6655, 0.0007], ["Si", 0.836, 0.1717, 0.0007], ["C", 0.1672, 0.6691, 0.0139], ["C", 0.3336, 0.002, 0.014], ["C", 0.165, 0.1658, 0.0133], ["C", 0.3346, 0.4998, 0.0149], ["C", 0.4998, 0.8319, 0.0144], ["C", 0.5021, 0.3359, 0.0147], ["C", 0.6683, 0.6703, 0.0143], ["C", 0.8337, 0.0028, 0.0139], ["C", 0.6677, 0.1687, 0.015], ["C", 0.836, 0.5012, 0.0151], ["C", 0.9992, 0.8346, 0.0137], ["C", 0.0038, 0.3361, 0.0147], ["Si", 0.1664, 0.6669, 0.0573], ["Si", 0.3329, 0.0002, 0.0576], ["Si", 0.1657, 0.1663, 0.057], ["Si", 0.3335, 0.4998, 0.0576], ["Si", 0.5001, 0.8325, 0.0575], ["Si", 0.5003, 0.3338, 0.0578], ["Si", 0.6668, 0.6677, 0.0573], ["Si", 0.8334, 0.0002, 0.057], ["Si", 0.667, 0.1671, 0.0578], ["Si", 0.834, 0.5001, 0.0578], ["Si", 0.9996, 0.8336, 0.0571], ["Si", 0.0009, 0.3338, 0.0575], ["C", 0.1667, 0.5, 0.0717], ["C", 0.3333, 0.8333, 0.0717], ["C", 0.1667, 1.0, 0.0717], ["C", 0.3333, 0.3333, 0.0717], ["C", 0.5, 0.6667, 0.0717], ["C", 0.5, 0.1667, 0.0717], ["C", 0.6667, 0.5, 0.0717], ["C", 0.8333, 0.8333, 0.0717], ["C", 0.6667, 1.0, 0.0717], ["C", 0.8333, 0.3333, 0.0717], ["C", 0.0, 0.6667, 0.0717], ["C", 0.0, 0.1667, 0.0717], ["Si", 0.1667, 0.5, 0.1149], ["Si", 0.3333, 0.8333, 0.1149], ["Si", 0.1667, 1.0, 0.1149], ["Si", 0.3333, 0.3333, 0.1149], ["Si", 0.5, 0.6667, 0.1149], ["Si", 0.5, 0.1667, 0.1149], ["Si", 0.6667, 0.5, 0.1149], ["Si", 0.8333, 0.8333, 0.1149], ["Si", 0.6667, 1.0, 0.1149], ["Si", 0.8333, 0.3333, 0.1149], ["Si", 0.0, 0.6667, 0.1149], ["Si", 0.0, 0.1667, 0.1149], ["C", 0.1667, 0.6667, 0.1293], ["C", 0.3333, 0.0, 0.1293], ["C", 0.1667, 0.1667, 0.1293], ["C", 0.3333, 0.5, 0.1293], ["C", 0.5, 0.8333, 0.1293], ["C", 0.5, 0.3333, 0.1293], ["C", 0.6667, 0.6667, 0.1293], ["C", 0.8333, 0.0, 0.1293], ["C", 0.6667, 0.1667, 0.1293], ["C", 0.8333, 0.5, 0.1293], ["C", 0.0, 0.8333, 0.1293], ["C", 0.0, 0.3333, 0.1293], ["Si", 0.1667, 0.6667, 0.1723], ["Si", 0.3333, 0.0, 0.1723], ["Si", 0.1667, 0.1667, 0.1723], ["Si", 0.3333, 0.5, 0.1723], ["Si", 0.5, 0.8333, 0.1723], ["Si", 0.5, 0.3333, 0.1723], ["Si", 0.6667, 0.6667, 0.1723], ["Si", 0.8333, 0.0, 0.1723], ["Si", 0.6667, 0.1667, 0.1723], ["Si", 0.8333, 0.5, 0.1723], ["Si", 0.0, 0.8333, 0.1723], ["Si", 0.0, 0.3333, 0.1723], ["C", 1.0, 0.5, 0.1866], ["C", 0.1667, 0.8333, 0.1866], ["C", 0.0, 0.0, 0.1866], ["C", 0.1667, 0.3333, 0.1866], ["C", 0.3333, 0.6667, 0.1866], ["C", 0.3333, 0.1667, 0.1866], ["C", 0.5, 0.5, 0.1866], ["C", 0.6667, 0.8333, 0.1866], ["C", 0.5, 1.0, 0.1866], ["C", 0.6667, 0.3333, 0.1866], ["C", 0.8333, 0.6667, 0.1866], ["C", 0.8333, 0.1667, 0.1866], ["Si", 1.0, 0.5, 0.2298], ["Si", 0.1667, 0.8333, 0.2298], ["Si", 0.0, 0.0, 0.2298], ["Si", 0.1667, 0.3333, 0.2298], ["Si", 0.3333, 0.6667, 0.2298], ["Si", 0.3333, 0.1667, 0.2298], ["Si", 0.5, 0.5, 0.2298], ["Si", 0.6667, 0.8333, 0.2298], ["Si", 0.5, 1.0, 0.2298], ["Si", 0.6667, 0.3333, 0.2298], ["Si", 0.8333, 0.6667, 0.2298], ["Si", 0.8333, 0.1667, 0.2298], ["C", 0.1667, 0.6667, 0.2442], ["C", 0.3333, 0.0, 0.2442], ["C", 0.1667, 0.1667, 0.2442], ["C", 0.3333, 0.5, 0.2442], ["C", 0.5, 0.8333, 0.2442], ["C", 0.5, 0.3333, 0.2442], ["C", 0.6667, 0.6667, 0.2442], ["C", 0.8333, 0.0, 0.2442], ["C", 0.6667, 0.1667, 0.2442], ["C", 0.8333, 0.5, 0.2442], ["C", 0.0, 0.8333, 0.2442], ["C", 0.0, 0.3333, 0.2442], ["H", 0.1667, 0.6667, 0.2686], ["H", 0.3333, 0.0, 0.2686], ["H", 0.1667, 0.1667, 0.2686], ["H", 0.3333, 0.5, 0.2686], ["H", 0.5, 0.8333, 0.2686], ["H", 0.5, 0.3333, 0.2686], ["H", 0.6667, 0.6667, 0.2686], ["H", 0.8333, 0.0, 0.2686], ["H", 0.6667, 0.1667, 0.2686], ["H", 0.8333, 0.5, 0.2686], ["H", 0.0, 0.8333, 0.2686], ["H", 0.0, 0.3333, 0.2686], ["O", 0.9967, 0.9912, 0.6643], ["O", 0.1162, 0.8503, 0.8838], ["O", 0.9913, 0.3521, 0.9154], ["Ti", 0.6165, 0.3042, 0.803], ["O", 0.7668, 0.9589, 0.8245], ["O", 0.0778, 0.5181, 0.7485], ["Sm", 0.8531, 0.206, 0.8235], ["O", 0.0263, 0.2228, 0.8549], ["O", 0.7763, 0.376, 0.827], ["Ti", 0.6686, 0.5006, 0.9364], ["Ti", 0.5607, 0.1088, 0.8838], ["Ti", 0.8855, 0.3883, 0.7521], ["O", 0.1561, 0.9815, 0.7094], ["O", 0.2807, 0.4102, 0.7973], ["Ti", 0.2629, 0.8006, 0.8833], ["O", 0.2601, 0.1851, 0.8445], ["O", 0.3192, 0.2893, 0.7212], ["O", 0.1749, 0.3096, 0.6628], ["O", 0.7084, 0.0865, 0.8647], ["Ti", 0.9764, 0.8169, 0.6933], ["O", 0.4478, 0.1424, 0.7203], ["O", 0.3399, 0.8538, 0.7142], ["O", 0.6834, 0.3517, 0.9638], ["O", 0.2992, 0.4631, 0.9139], ["O", 0.9317, 0.9752, 0.8951], ["O", 0.2041, 0.1717, 0.9065], ["Ti", 0.4067, 0.9235, 0.813], ["O", 0.8909, 0.6785, 0.8371], ["Ti", 0.8324, 0.3425, 0.9353], ["O", 0.6527, 0.7079, 0.8474], ["O", 0.704, 0.3716, 0.7658], ["O", 0.3166, 0.5452, 0.7138], ["O", 0.7097, 0.6577, 0.9123], ["O", 0.4921, 0.5098, 0.6627], ["O", 0.5753, 0.787, 0.7692], ["O", 0.5592, 0.2503, 0.8674], ["Ti", 0.3482, 0.0078, 0.9486], ["O", 0.5958, 0.8554, 0.896], ["Sm", 0.5, 0.6768, 0.9284], ["Sm", 0.4979, 0.6036, 0.804], ["O", 0.2305, 0.6624, 0.9107], ["O", 0.6808, 0.3452, 0.6605], ["O", 0.987, 0.5062, 0.6621], ["O", 0.4968, 0.9975, 0.9647], ["O", 0.1714, 0.8522, 0.9617], ["O", 0.3222, 0.6457, 0.9634], ["O", 0.804, 0.4747, 0.9122], ["Ti", 0.5025, 0.8734, 0.7405], ["O", 0.179, 0.3397, 0.9621], ["O", 0.8489, 0.3583, 0.7122], ["Ti", 0.8064, 0.4742, 0.6872], ["O", 0.4851, 0.0068, 0.662], ["O", 0.5097, 0.5021, 0.9633], ["O", 0.1816, 0.7097, 0.8484], ["Ti", 0.3535, 0.0056, 0.6884], ["O", 0.335, 0.6668, 0.6611], ["Sm", 0.1623, 0.3481, 0.7506], ["Ti", 0.1734, 0.1773, 0.6909], ["O", 0.8424, 0.6654, 0.6628], ["O", 0.9189, 0.2609, 0.7726], ["O", 0.3753, 0.9951, 0.9099], ["Ti", 0.8232, 0.8195, 0.8239], ["O", 0.3868, 0.8903, 0.7723], ["O", 0.3167, 0.1434, 0.6631], ["O", 0.5462, 0.5294, 0.7554], ["Ti", 0.0893, 0.1116, 0.8676], ["O", 0.5674, 0.1048, 0.8101], ["O", 0.5808, 0.7699, 0.7155], ["O", 0.5407, 0.4158, 0.8207], ["O", 0.6495, 0.0363, 0.7328], ["O", 0.8269, 0.1608, 0.6616], ["Ti", 0.6114, 0.8835, 0.8538], ["O", 0.1708, 0.8344, 0.6641], ["O", 0.4369, 0.932, 0.8609], ["O", 0.2288, 0.9234, 0.8115], ["Sm", 0.7978, 0.0328, 0.9241], ["O", 0.8262, 0.6541, 0.9636], ["Ti", 0.0801, 0.8117, 0.841], ["Sm", 0.6896, 0.4946, 0.8632], ["O", 0.0333, 0.1675, 0.7149], ["O", 0.7788, 0.7474, 0.7859], ["Sm", 0.1577, 0.6233, 0.6994], ["O", 0.652, 0.4568, 0.711], ["Ti", 0.4607, 0.6342, 0.6852], ["Ti", 0.5089, 0.3335, 0.7352], ["O", 0.0128, 0.9495, 0.8374], ["O", 0.4663, 0.7859, 0.8241], ["Sm", 0.7934, 0.0093, 0.6968], ["O", 0.5034, 0.3803, 0.9138], ["O", 0.9677, 0.6613, 0.7114], ["O", 0.1525, 0.1345, 0.7799], ["O", 0.4262, 0.2258, 0.7776], ["Sm", 0.9611, 0.8227, 0.9254], ["Ti", 0.157, 0.488, 0.9341], ["Ti", 0.2947, 0.2486, 0.8058], ["O", 0.846, 0.826, 0.7195], ["Sm", 0.2535, 0.0075, 0.7574], ["O", 0.9788, 0.9874, 0.9607], ["Ti", 0.3178, 0.311, 0.9302], ["Ti", 0.6771, 0.7165, 0.7469], ["O", 0.6459, 0.819, 0.6619], ["O", 0.3414, 0.1736, 0.9628], ["O", 0.8375, 0.1893, 0.964], ["O", 0.6883, 0.1772, 0.9176], ["O", 0.005, 0.4935, 0.9627], ["O", 0.6654, 0.8445, 0.9616]]}, "definitions": "The barrier for holes is the channel's valence edge less the insulator's, and that for electrons is the insulator's conduction edge less the channel's. By our own rule, the glass's valence edge passes over one filled level for every 20 anions, which in oxides usually puts it 0.2 to 0.7 eV under the highest, and with nitrogen can put it further. Its conduction edge passes over up to as many empty levels that are spread over fewer than ten atoms.", "run_times": ["r²SCAN and HSE06 on the channel's crystal in our DFT code (8 atoms): 8 s on 16 vCPUs (Intel Xeon).", "melt, quench and vibrations of the glass with PET-MAD, 6 runs (97 atoms): 1,504 to 2,739 s each on 4 vCPUs (AMD EPYC).", "r²SCAN relaxation of the glass in our DFT code, 6 runs (97 atoms): 153 to 1,210 s each on 16 vCPUs (Intel Xeon).", "levels of the glass in our DFT code, once with HSE06 and twice with dielectric-dependent PBE0, 6 runs (97 atoms): 255 to 591 s each on 16 vCPUs (Intel Xeon).", "melt and quench of the insulator on the channel with PET-MAD, 10 runs (274 atoms): 869 to 2,784 s each on 16 vCPUs (AMD EPYC, Intel Xeon).", "r²SCAN relaxation of the stack in our DFT code, 10 runs (370 atoms): 229 to 608 s each on 16 vCPUs (Intel Xeon)."]}